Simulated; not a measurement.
{"formula": "Zr2Co6C", "space_group": "Fm-3m", "property": "relaxed structure and formation energy", "method": {"name": "r²SCAN", "program": "dft", "known_error": "On magnetic metals in our tests, it missed measured formation enthalpies by 0.08 eV per atom and volumes by 2% on average. Its competing phases and elements may have used any of our builds. Put on one zero, their energies agreed within 0.13 meV per atom in nine of ten, but about one magnetic run in fifty ended in another state."}, "notes": ["A learned potential took the relaxation's first steps, and DFT finished it. No distortion of lower symmetry was looked for, except any that an order of spins or orbitals brings, so the crystal may be unstable against one.", "The hull is built from a list of measured and predicted phases of these elements, in the same method. Most of those were relaxed by a learned potential and then loosely by DFT, which in a few left the potential's cell as it was.", "In our tests the cohesive energies of 22 transition metals missed by 0.4 eV per atom on average, and a compound carries its elements' errors in proportion.", "The states at the Fermi level are averaged over about 0.1 eV.", "Our list of phases has no other structure of this formula, so none was compared.", "r²SCAN puts the magnetic metals Cr, Fe and Co too low in energy beside many of their compounds, so one that has been made can seem unstable, most of all where that element is among its competing phases. In our tests, the formation energies of CoSb, Co₂P, Zr₂Co, HfCo₂, FeGe, FeSi and Cr₃Si lay about 0.1 to 0.2 eV per atom above measured ones, but those of Pt's alloys with Cr or Fe (CrPt₃, FePt, FePt₃ and Fe₃Pt) lay about as far below.", "r²SCAN can give a metal moments that are too large, or that the real one lacks, and can choose the wrong order."], "structure": {"cell": {"a": 7.478}, "sites": [["Zr", "8c", 0.25, 0.25, 0.25], ["Co", "24e", 0.2541, 0, 0], ["C", "4a", 0, 0, 0]], "relaxed_in": "r²SCAN", "before_relaxation": {"source": "a calculated one, made by putting other elements into a structure from the Materials Project or the Crystallography Open Database and relaxing it with the learned potential PET-OMat", "space_group": "Fm-3m", "cell": {"a": 7.51}, "sites": [["Zr", "8c", 0.25, 0.25, 0.25], ["Co", "24e", 0.2551, 0, 0], ["C", "4a", 0, 0, 0]]}}, "values": {"formation_energy_eV_per_atom": -0.153, "energy_above_hull_meV_per_atom": 175, "cohesive_energy_eV_per_atom": 5.41, "band_gap_eV": 0.0, "states_at_fermi_level_per_eV_per_atom": 0.29, "unenhanced_sommerfeld_coefficient_mJ_per_K2_per_mol_of_atoms": 0.69, "density_g_per_cm3": 8.71, "volume_Å3_per_atom": 11.62, "magnetic_order": "ferromagnetic", "kind_of_order_is_decided_in_this_method": true, "net_moment_μB_per_formula_unit": 1.98, "dimensions_of_bonding": 3, "is_polar": false, "nearest_neighbours_Å": {"Co–C": 1.9, "Zr–Co": 2.64}, "neighbours": {"Zr": "12 Co at 2.64 Å [cuboctahedron]", "Co": "1 C at 1.90 Å, 8 Co (4 at 2.60 and 4 at 2.69 Å) and 4 Zr at 2.64 Å", "C": "6 Co at 1.90 Å [CCo₆ octahedron]"}, "shortest_distances_of_other_pairs_Å": {"Zr–Zr": 3.74}, "lowest_mixture_of_other_formulas": [{"formula": "Zr6Co23", "space_group": "Fm-3m", "share_of_atoms": 0.537, "formation_energy_eV_per_atom": -0.195, "structure_is_from": "the Materials Project"}, {"formula": "Co", "share_of_atoms": 0.241}, {"formula": "ZrC", "space_group": "Fm-3m", "share_of_atoms": 0.222, "formation_energy_eV_per_atom": -1.003, "structure_is_from": "the Materials Project"}], "energy_above_that_mixture_meV_per_atom": 175}, "notes_on_the_results": {"notes": ["The formation energy is relative to ω-Zr (lower in r²SCAN than its usual form), ferromagnetic fcc Co (lower in r²SCAN than its usual form) and graphite.", "Its electrons could fill whole bands, but these overlap the next by at least 0.74 eV."]}, "run_times": {"relaxation_and_ground_state": ["r²SCAN single point, 8 runs: from 5 s (9 atoms, 432 k-points, light settings) to 28 s (9 atoms, 432 k-points, spin-polarised, light settings) on 4 vCPUs (AMD EPYC), summing to 1.9 min.", "r²SCAN single point, 10 runs (spin-polarised): from 9 s (18 atoms, 216 k-points, light settings) to 27 s (18 atoms, 512 k-points) on 16 vCPUs (AMD EPYC), summing to 2.7 min.", "r²SCAN relaxation (9 atoms, 7×7×7 k-mesh, spin-polarised, 5 steps): 13 s on 4 vCPUs (AMD EPYC).", "r²SCAN relaxation, 4 runs (spin-polarised): from 17 s (9 atoms, 7×7×7 k-mesh, 5 steps) to 27 s (18 atoms, 245 k-points, 6 steps) on 16 vCPUs (AMD EPYC), summing to 92 s.", "r²SCAN single point with band energies (9 atoms, 1,024 k-points, bands at 83 k-points, spin-polarised): 10 s on 16 vCPUs (AMD EPYC).", "Together these used 79 vCPU-minutes."]}}